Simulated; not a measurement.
{"formula": "CaLaRu6B4", "space_group": "Pmmm", "property": "magnetic moments under pressure", "method": {"name": "r²SCAN, from cells of slightly less and more volume with the shape and atoms relaxed, at 0 K", "program": "dft", "known_error": "In our tests of r²SCAN on three strongly magnetic metals, the net moment's fall with pressure was within 12% of the measured one in two of them, but three times too small in YFe₂, and in 29 crystals whose d ln m/d ln V was 1 or more, another meta-GGA found no magnetic order in half, and typically differed by a factor of two in the rest."}, "caution": "The crystal's structure or ground state is in some doubt; see the notes after the results.", "values": {"log_moment_slope_with_log_volume": 9.29, "hydrostatic_bulk_modulus_GPa": 216}, "structure": {"cell": {"a": 2.986, "b": 5.574, "c": 9.612}, "sites": [["Ca", "1a", 0, 0, 0], ["La", "1g", 0, 0.5, 0.5], ["Ru", "1d", 0.5, 0, 0.5], ["Ru", "1f", 0.5, 0.5, 0], ["Ru", "4v", 0.5, 0.244, 0.2447], ["B", "2q", 0, 0, 0.3334], ["B", "2r", 0, 0.5, 0.168]], "relaxed_in": "r²SCAN", "starting_structure": "a calculated one, made by putting other elements into a structure from the Materials Project or the Crystallography Open Database and relaxing it with the learned potential PET-OMat"}, "ground_state": {"method": "r²SCAN", "program": "dft", "energy_above_hull_meV_per_atom": 55, "magnetic_order": "antiferromagnetic", "kind_of_order_is_decided_in_this_method": false}, "notes_on_the_results": {"notes": ["With 2% less and more volume (steps of 0.02 in ln V), and the shape and atoms relaxed, in the same magnetic order, the pressure changes by +4.51 and −4.13 GPa, which is a bulk modulus of 216 GPa. Each 1% of volume changes a by 0.33%, b by 0.33% and c by 0.34%.", "The integral of the spin density's size, which is 0.07 μB per atom, changes by −16.51% when squeezed and by +20.63% when stretched, so d ln m/d ln V is 9.29.", "The remaining notes are on the crystal's structure and ground state.", "The magnetic order is undecided, since the lowest states are too close to rank with confidence. DFT often gives a metal weak moments that the real one lacks, so this one's may not be real.", "The ground state leaves out spin–orbit coupling, which is strong on Ru, and can change or remove the moments, and with them the order and any gap."]}, "run_times": {"this_property": ["r²SCAN relaxation in a fixed cell, 8 runs (24 atoms, 280 k-points, spin-polarised): from 2.6 min (3 steps) to 5.9 min (4 steps) on 16 vCPUs (Intel Xeon), summing to 30 min."]}}